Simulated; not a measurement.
{"step": "RhH(CO)* → Rh(CO)* + H*", "face": "Rh(111)", "about": "Part of a network of reactions for the thermal atomic layer deposition of Rh on itself. The slab was cut from the crystal at rev-vdW-DF2's lattice (a = 3.811 Å), and is 6.6 Å thick, with its lowest 50% of atoms held. In rev-vdW-DF2's tests of this slab with Cl, CO and an adatom, a finer k-mesh than the energies' moved an energy of adsorption by up to 0.01 eV (0.6%), a wider cell (where the site was the same) by 0.04 eV (2.1%), and more held layers by 0.06 eV (3.0%), where the percentages are of those energies' mean size. The clean slab has no moment in rev-vdW-DF2, but r²SCAN+rVV10 has a magnetic state that is 3 meV an atom lower, which isn't used.", "method": "Plane-wave PAW DFT in our DFT code. rev-vdW-DF2 made the structures and vibrations, from starts that learned potentials proposed, and r²SCAN+rVV10, optB88-vdW and RPBE are single points on those structures. optB88-vdW is close kin to rev-vdW-DF2, so their agreement shows little, and RPBE has no dispersion, so it binds large fragments too weakly. A star marks what is adsorbed. Each fragment is alone in its cell on a clean face, where a film that grows is crowded and rough. Energies are electronic, with no zero-point energy unless they say so. The slab is Rh64, with its lowest 32 atoms held, in a cell of 1.01 nm² by 22.5 Å, with a dipole correction. Its k-mesh is 2×2 shifted for structures and 3×3 shifted for energies, which are extrapolated from a Gaussian smearing of 0.2 eV. Each energy had a search for lower electronic states. rev-vdW-DF2's also tested for a magnet, and the other methods have spin only where it found one. Wavenumbers are with the slab held still, so by the reduced mass the stretch of a bond to one of its atoms is too low, by up to about half where that atom is much the lighter. Reactants and products are each at their lowest found, and apart, from runs that aren't among those timed here. Atoms count as bonded within 1.22 times the sum of their covalent radii plus 0.1 Å, and hollows of different stacking aren't told apart.", "search": "The learned potential PET-MAD began 18 scans and 40 guesses with the bonds half made, and refined the lowest, which it also tried at 24 other places. Another learned potential climbed from 32 copies of the lowest tops. DFT tried 4 of the lowest paths, and a lower one may exist. Moves between sites and conformers are taken to be faster than the step. One calculator jumped between all these structures, which is the likely cause of any warning on its trajectory's energy.", "known_errors": ["Against 15 barriers of small molecules on Ru, Rh, Ir and NiAl, derived from measurements (three are those of functionals that match molecular beams, one of them RPBE), the mean absolute error was 0.41 eV (46% of the mean size) in rev-vdW-DF2, 0.50 (55%) in r²SCAN+rVV10, 0.35 (39%) in optB88-vdW and 0.16 (18%) in RPBE. On average rev-vdW-DF2 put the 7 from the gas 0.56 eV (77%) too low, the 5 splittings on the surface 0.29 eV (31%) too low and the 3 recombinations 0.28 eV (22%) too high. In rev-vdW-DF2, 29 differences between them of over 0.2 eV (0.87 on average) were 58% off, and 86% had the right sign. So rev-vdW-DF2 missed our pass mark (0.2 eV and 25%, with differences under 50% off and 85% right in sign). RPBE met it. Trends between faces are barely tested. No measured case had a halogen, a precursor or a large ligand, or was on Mo or a silicide.", "In all 26 whole reactions that were checked against tabulated enthalpies (of metal halides, carbonyls and RuO₄), all four methods put the way from the gaseous precursor to the film too far uphill, by a mean 1.6 to 1.9 eV a molecule (47% to 57% of the mean size). Their spread doesn't show this error, and how it's shared among the steps is unknown.", "A random 162 steps were searched again on PET-MAD alone, about three times as hard and from another seed. In rev-vdW-DF2 its top was over 0.1 eV lower (about 14% of a typical barrier) in 24, and that much higher in 11. Only 10 of the lower ones were converged saddles that lead to the products, and those were at most 0.5 eV lower.", "As a test of the program alone, VASP made r²SCAN+rVV10 single points on the same structures for 1099 steps of smaller fragments without spin. Its barriers differed from our DFT code's by a mean 0.004 eV (0.6% of their mean size), and by at most 0.03."], "outcome": "The top is a saddle that was converged on DFT's forces, with a negative curvature along its mode. DFT relaxations from its two sides gave the structures before and after it. Those could stop at 0.05 eV/Å, so either may be a shelf and no true minimum.", "top_above_the_reactants_eV": {"rev-vdW-DF2": 0.25, "r²SCAN+rVV10": 0.34, "optB88-vdW": 0.21, "RPBE": 0.07, "range": "0.27 eV, 124% of their mean size (0.13 eV without RPBE)"}, "reaction_energy_eV": {"rev-vdW-DF2": 0.02, "r²SCAN+rVV10": 0.09, "optB88-vdW": -0.02, "RPBE": -0.17, "range": "0.26 eV, of values near zero (0.11 eV without RPBE)", "signs": "differ, but only by RPBE's"}, "rates": {"about": "By transition-state theory, at kT/h over the highest in free energy of the top and the two sides, with no tunnelling, diffusion or count of equivalent paths. Where two fragments meet, a constant is per site, and is to be multiplied by both coverages. The adsorbate's atoms vibrate harmonically on a rigid slab, with imaginary modes and those under 50 cm⁻¹ raised to that, which understates the entropy of what is loosely bound.", "°C": [200, 300, 400], "forward": {"rev-vdW-DF2_zero_point_change_to_the_top_eV": -0.05, "rev-vdW-DF2_prefactor_over_the_top_at_300_°C_per_s": "3.6e+13", "log10_rate_constant_per_s": {"rev-vdW-DF2": [11.4, 11.8, 12.1], "r²SCAN+rVV10": [10.4, 11.0, 11.4], "optB88-vdW": [11.7, 12.1, 12.4], "RPBE": [13.0, 13.1, 13.1], "range": [2.6, 2.1, 1.7], "range_without_RPBE": [1.3, 1.1, 1.0]}}, "backward": {"rev-vdW-DF2_zero_point_change_to_the_top_eV": -0.05, "rev-vdW-DF2_prefactor_over_the_top_at_300_°C_per_s": "1.2e+13", "log10_rate_constant_per_s": {"rev-vdW-DF2": [11.1, 11.5, 11.8], "r²SCAN+rVV10": [10.8, 11.3, 11.6], "optB88-vdW": [11.1, 11.5, 11.8], "RPBE": [10.7, 11.1, 11.4], "range": [0.4, 0.4, 0.4], "range_without_RPBE": [0.3, 0.2, 0.2]}}}, "in_rev-vdW-DF2": {"apart": {"RhH(CO)*": "Rh to 3 Rh; C to 3 Rh; H to 1 Rh", "Rh(CO)*": "Rh to 3 Rh; C to 1 Rh", "H*": "H to 3 Rh"}, "along_the_path": {"before": {"eV_against_the_top_on_the_structures_mesh": -0.11, "parting_Rh1–H4_Å": 1.7, "bonded": "Rh to 3 Rh; C to 1 Rh; H to 1 Rh"}, "top": {"eV_against_the_top_on_the_structures_mesh": 0.0, "parting_Rh1–H4_Å": 1.81, "bonded": "Rh to 3 Rh; C to 1 Rh; H to 1 Rh"}, "after": {"eV_against_the_top_on_the_structures_mesh": -0.16, "parting_Rh1–H4_Å": 2.74, "bonded": "Rh to 3 Rh; C to 1 Rh; H to 3 Rh"}}, "at_the_top": {"bonds_to_the_slab_Å": {"Rh1–Rh(s)": [2.46, 2.62, 2.73], "C2–Rh(s)": [1.98], "H4–Rh(s)": [1.78]}, "own_bonds_Å": {"Rh1–C2": 1.97, "C2–O3": 1.18, "Rh1–H4": 1.81}, "bader_charge_e": -0.21, "bader_charges_e": {"Rh1": 0.19, "C2": 0.81, "O3": -1.08, "H4": -0.13}, "work_function_eV": {"clean": 5.43, "with_it": 5.34}, "d_band_centre_of_the_bonded_atoms_when_clean_eV": -1.77, "largest_move_of_a_slab_atom_Å": 0.19, "wavenumbers_cm-1": "360i 42 72 90 168 201 361 380 438 795 1142 1785", "structure_Å": "Rh1 0.00 0.00 2.07; C2 -0.55 -1.89 2.13; O3 -0.93 -2.53 3.05; H4 -1.10 1.31 1.49; Rh(s) -0.19 -1.97 0.19; Rh(s) -1.59 0.41 0.03; Rh(s) 1.23 0.39 -0.03"}}, "notes_on_the_results": {"doubts": ["RhH(CO)* has a ligand that touches its Rh only by another atom than the usual C, which is 2.58 Å away."]}, "run_times": ["a search for a fragment's poses with the learned potential PET-MAD (68 atoms): 369 s on 16 vCPUs (AMD EPYC).", "a search for a step's saddles with the learned potential PET-MAD (68 atoms): 595 s on 16 vCPUs (AMD EPYC).", "rev-vdW-DF2 search for a saddle and its ends in our DFT code, with the learned potential PET-MAD choosing the steps, 2 runs (68 atoms): 321 to 702 s each on 16 vCPUs (AMD EPYC).", "rev-vdW-DF2 relaxation of a slab in our DFT code (64 atoms): 27 s on 16 vCPUs (AMD EPYC).", "rev-vdW-DF2 single point on a slab in our DFT code, with a search for lower electronic states, 3 runs (64 to 68 atoms): 21 to 440 s each on 16 vCPUs (AMD EPYC).", "r²SCAN+rVV10 single point on a slab in our DFT code, with a search for lower electronic states, 2 runs (64 to 68 atoms): 103 to 209 s each on 16 vCPUs (AMD EPYC).", "optB88-vdW single point on a slab in our DFT code, with a search for lower electronic states, 2 runs (64 to 68 atoms): 43 to 89 s each on 16 vCPUs (AMD EPYC).", "RPBE single point on a slab in our DFT code, with a search for lower electronic states, 2 runs (64 to 68 atoms): 26 to 50 s each on 16 vCPUs (AMD EPYC).", "searches for saddles and their ends with a learned potential, and not DFT (68 atoms): 22 s on one shared H100.", "rev-vdW-DF2 force constants of an adsorbate by finite differences in our DFT code (68 atoms): 575 s on 16 vCPUs (AMD EPYC)."]}